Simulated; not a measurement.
{"formula": "Mg2Ag6Ga", "space_group": "P4_2/mnm", "property": "Bader charges", "method": {"name": "r²SCAN, with Bader's analysis of the density", "program": "our DFT code", "known_error": "In our tests on over 100 crystals, our DFT code's and VASP's mean charges of an element differed by 0.01 e in the median, and by about 0.3 e at most, in perchlorates, where our DFT code's match a calculation with all the electrons."}, "notes": ["Sites are numbered by element in the order of the structure's list, and are given only where an element's atoms differ by 0.05 e or more.", "A Bader charge is not an oxidation state: in a salt it's usually smaller, and in an alloy it also counts how the atoms share the space.", "Our own script averages the atoms' charges, and gives any maximum of the density on a bond between two like atoms of a non-metal or metalloid to those atoms.", "Electrons between the atoms, as in an electride, count as an atom's unless the density has a maximum there."], "values": {"mean_charges_e": {"Mg": 1.58, "Ag": -0.53, "Ga": 0.02}, "charges_of_unlike_sites_e": {"Ag1": -0.62, "Ag2": -0.48}, "mean_basin_volumes_Å3": {"Mg": 6.0, "Ag": 21.0, "Ga": 16.9}}, "structure": {"cell": {"a": 8.458, "c": 4.326}, "sites": [["Mg", "4f", 0.3066, 0.3066, 0], ["Ag", "4g", 0.3629, 0.6371, 0], ["Ag", "8i", 0.0241, 0.6673, 0], ["Ga", "2a", 0, 0, 0]], "relaxed_in": "r²SCAN", "starting_structure": "a calculated one from the Alexandria database"}, "ground_state": {"method": "r²SCAN", "program": "our DFT code", "energy_above_hull_meV_per_atom": 2, "magnetic_order": "none"}, "run_times": {"this_property": ["Our DFT code, r²SCAN single point with Bader charges (18 atoms, 300 k-points): 20 s on 16 vCPUs (AMD EPYC)."]}}